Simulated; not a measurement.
{"formula": "KPuSnF6", "space_group": "P3", "property": "Bader charges", "method": {"name": "r²SCAN+U (U = 1 eV on Pu), with Bader's analysis of the density", "program": "our DFT code", "known_error": "In our tests on over 100 crystals, our DFT code's and VASP's mean charges of an element differed by 0.01 e in the median, and by about 0.3 e at most, in perchlorates, where our DFT code's match a calculation with all the electrons."}, "notes": ["A Bader charge is not an oxidation state: in a salt it's usually smaller, and in an alloy it also counts how the atoms share the space.", "Our own script averages the atoms' charges, and gives any maximum of the density on a bond between two like atoms of a non-metal or metalloid to those atoms.", "The values leave out spin–orbit coupling.", "The remaining notes are on the crystal's structure and ground state.", "r²SCAN+U can choose the wrong magnetic order, or give one to a crystal that really has none."], "caution": "The crystal's structure or ground state is in some doubt; see the notes after the results.", "values": {"mean_charges_e": {"K": 0.89, "Pu": 2.36, "Sn": 1.63, "F": -0.81}, "mean_basin_volumes_Å3": {"K": 18.5, "Pu": 17.3, "Sn": 18.9, "F": 14.0}}, "structure": {"cell": {"a": 6.512, "c": 3.78}, "sites": [["K", "1a", 0, 0, 0], ["Pu", "1b", "1/3", "2/3", 0.4292], ["Sn", "1c", "2/3", "1/3", 0.7878], ["F", "3d", 0.1041, 0.6764, 0.9202], ["F", "3d", 0.3729, 0.0666, 0.4512]], "relaxed_in": "r²SCAN+U (U = 1 eV on Pu)", "starting_structure": "a calculated one from the Alexandria database"}, "ground_state": {"method": "r²SCAN+U", "program": "our DFT code", "energy_above_hull_meV_per_atom": 62, "magnetic_order": "antiferromagnetic"}, "notes_on_the_results": {"notes": ["The remaining notes are on the crystal's structure and ground state.", "The ground state's moments on plutonium are the spins alone, without the orbital moments that spin–orbit coupling brings. The real moments on plutonium, and their order, may be quite different, or they may vanish."]}, "run_times": {"this_property": ["Our DFT code, r²SCAN+U single point with Bader charges (18 atoms, 144 k-points, spin-polarised): 88 s on 16 vCPUs (Intel Xeon)."]}}